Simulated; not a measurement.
{"formula": "Cu3AgZn2", "space_group": "C2/m", "property": "orbital make-up of the electronic states", "method": {"name": "r²SCAN, with Löwdin's projections of the states", "program": "our DFT code", "known_error": "In our tests on 61 crystals, our DFT code and VASP agreed within 0.05 eV on a centre and 1 point on a share nine times in ten, but another choice of orbitals often changes a share by 10 to 60% of itself, and typically moves a centre by 0.1 eV, or by 0.3 for an early metal's d and 0.7 for a metal's p."}, "notes": ["Our DFT code projects the states on free atoms' orbitals, made orthogonal by Löwdin's method, and our own script averages over energy, so counts and shares are approximate.", "A shell's centre is the mean energy of the middle 80% of its filled states, over all its element's atoms, and its marks are the means around their 10% and 90% points. Its count includes its share of the bonds, so a formally empty shell has one too.", "In our tests against measurement (in arXiv:1505.05245 and arXiv:2007.11150), r²SCAN put the d states of Zn and Cd 1.6 to 3.2 eV too high.", "Energies are from the Fermi level, and states are counted down to −12 eV, or −17 for Zn 3d. A shell may have gaps between its marks, so its centre is a mean and needn't be a level. Weight in a distant band can pull a mark far out, and the centre too.", "Densities of states are of both spins, and are converged to about 5%, except beside narrow peaks and in dips. Those at the Fermi level are averaged over about 0.1 eV, so beside a steep edge they take in its tail."], "caution": "Some of these results are doubtful; see the notes after them.", "values": {"filled_shells": {"Cu 3d": {"electrons_per_atom": 9.8, "centre_eV": -3.11, "lower_mark_eV": -4.4, "upper_mark_eV": -2.1}, "Ag 4d": {"electrons_per_atom": 9.8, "centre_eV": -5.53, "lower_mark_eV": -7.0, "upper_mark_eV": -4.0}, "Zn 3d": {"electrons_per_atom": 10.0, "centre_eV": -7.76, "lower_mark_eV": -8.1, "upper_mark_eV": -7.0}}, "states_at_the_fermi_level_per_eV_per_atom": 0.25, "mean_states_per_eV_per_atom_in_ranges_from_the_fermi_level": {"−1.5 to 0 eV": 0.31, "−0.3 to 0 eV": 0.26, "0 to 0.3 eV": 0.26, "0 to 1.5 eV": 0.23}, "shares_at_the_fermi_level_percent": {"Cu 3d": 15, "Ag 4d": 2, "Zn 3d": 1, "the rest": 82}, "states_at_the_fermi_level_per_eV_per_atom_of_its_element": {"Cu 3d": 0.076, "Ag 4d": 0.036, "Zn 3d": 0.006}}, "structure": {"cell": {"a": 13.68, "b": 3.569, "c": 7.772, "beta": 123.49}, "sites": [["Cu", "4i", 0.0804, 0, 0.19], ["Cu", "4i", 0.2485, 0, 0.1178], ["Cu", "4i", 0.418, 0, 0.0392], ["Ag", "4i", 0.4128, 0, 0.5407], ["Zn", "4i", 0.0908, 0, 0.7378], ["Zn", "4i", 0.261, 0, 0.6527]], "relaxed_in": "r²SCAN", "starting_structure": "a calculated one from the Alexandria database"}, "ground_state": {"method": "r²SCAN", "program": "our DFT code", "energy_above_hull_meV_per_atom": 50, "magnetic_order": "none"}, "notes_on_the_results": {"notes": ["Within 1.5 eV of the Fermi level the density of states, per eV and atom and averaged over about 0.1 eV, is highest (0.38) at the lower end of that range. Within 1.5 eV of the Fermi level it is lowest (0.20) at +1.15 eV.", "The rest of the states lies in shells that aren't named, such as most elements' outer s, or in no orbital, as between the atoms. At the Fermi level it is so large that the named shells are a poor description. Most metals' empty p shells aren't projected on, so their neighbours' counts and shares take in part of that weight."]}, "run_times": {"this_property": ["Our DFT code, r²SCAN single point with density of states (12 atoms, 11×11×11 k-mesh, 20×20×20 k-mesh for the density of states): 5.8 min on 16 vCPUs (Intel Xeon)."]}}